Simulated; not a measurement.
{"formula": "Fr3MoF6", "space_group": "Fm-3m", "property": "relaxed structure and formation energy", "method": {"name": "r²SCAN+U (U = 2.7 eV on Mo)", "program": "dft", "known_error": "On oxides and halides with a U in our tests, it missed measured formation enthalpies by 0.03 eV per atom and volumes by 1% on average."}, "notes": ["A learned potential took the relaxation's first steps, and DFT finished it. No distortion of lower symmetry was looked for, except any that an order of spins or orbitals brings, so the crystal may be unstable against one.", "The values with spin–orbit coupling rest on a further run, with no atom moved and the spins started along c. All the others leave it out.", "The hull is built from a list of measured and predicted phases of these elements, in the same method. Most of those were relaxed by a learned potential and then loosely by DFT, which in a few left the potential's cell as it was.", "The energies of the metals with a U, and of O₂, F₂ and Cl₂, each have a shift that is fitted to measured formation enthalpies.", "In our tests on fluorides of Cr and Co, the method favoured the metal's higher valence by about 0.2 eV per metal atom, which bears on the energy above the hull.", "A label such as Fr1 counts that element's sites, in the structure's order.", "The formation energy is relative to bcc Fr (a calculated form, as the solid has never been made), Mo's fitted energy and F₂'s fitted energy.", "Our list of phases has no other structure of this formula, so none was compared.", "Nearly all the compounds of Fr from which the hull is built are copies of like elements' compounds, so a missing competing phase is likelier than usual.", "Francium has no stable isotope, so this crystal is radioactive.", "The gap in r²SCAN+U may be too narrow, but a U on Mo or W can also open a gap in a crystal that is really a metal.", "r²SCAN+U can choose the wrong magnetic order, or give one to a crystal that really has none."], "caution": "Some of these results are doubtful; see the notes after them.", "structure": {"cell": {"a": 9.842}, "sites": [["Fr", "4a", 0, 0, 0], ["Fr", "8c", 0.25, 0.25, 0.25], ["Mo", "4b", 0.5, 0.5, 0.5], ["F", "24e", 0.2902, 0, 0]], "relaxed_in": "r²SCAN+U (U = 2.7 eV on Mo)", "before_relaxation": {"source": "a guess, made by putting other elements into another crystal's structure, with its cell estimated from like compounds, by learned potentials and a fit to DFT's volumes", "space_group": "Fm-3m", "cell": {"a": 9.817}, "sites": [["Fr", "4a", 0, 0, 0], ["Fr", "8c", 0.25, 0.25, 0.25], ["Mo", "4b", 0.5, 0.5, 0.5], ["F", "24e", 0.2875, 0, 0]]}}, "values": {"formation_energy_eV_per_atom": -2.918, "energy_above_hull_meV_per_atom": 0, "band_gap_eV": 3.23, "gap_is_direct": false, "least_direct_gap_eV": 3.28, "density_g_per_cm3": 6.12, "volume_Å3_per_atom": 23.83, "magnetic_order": "ferromagnetic", "kind_of_order_is_decided_in_this_method": false, "net_moment_μB_per_formula_unit": 3.0, "formation_energy_with_spin_orbit_eV_per_atom": -2.919, "band_gap_with_spin_orbit_eV": 3.19, "dimensions_of_bonding": 3, "is_polar": false, "nearest_neighbours_Å": {"Mo–F": 2.06, "Fr–F": 2.86}, "neighbours": {"Fr1": "6 F at 2.86 Å [FrF₆ octahedron]", "Fr2": "12 F at 3.50 Å [distorted FrF₁₂ cuboctahedron]", "Mo": "6 F at 2.06 Å [MoF₆ octahedron]", "F": "1 Mo at 2.06 Å and 5 Fr (1 at 2.86 and 4 at 3.50 Å)"}, "lowest_mixture_of_other_formulas": [{"formula": "Fr2MoF5", "space_group": "P4/mmm", "share_of_atoms": 0.8, "formation_energy_eV_per_atom": -2.93, "structure_is_by_analogy": true}, {"formula": "FrF", "space_group": "Fm-3m", "share_of_atoms": 0.2, "formation_energy_eV_per_atom": -2.771, "structure_is_by_analogy": true}], "energy_above_that_mixture_meV_per_atom": -21}, "notes_on_the_results": {"notes": ["Another state ties with parallel spins, which are shown by convention.", "The lowest orders that were compared lie within 1 meV per magnetic atom of each other, so in this method the crystal would order only below about 10 K, if at all, unless other pairs of spins couple more strongly.", "The relaxed crystal is itself among the listed phases, one built by analogy with a form of Rb₃MoF₆.", "The magnetic order is undecided, since the lowest states are too close to rank with confidence.", "The gap depends on the order: in r²SCAN+U and on the same k-points, another state, with opposed spins and no net moment, has a gap that is 0.05 eV wider.", "Occupations of the d shells' natural orbitals, out of 1 for each spin, with U = 2.7 eV on Mo: Mo, majority 0.98 × 3, 0.23 × 2 and minority 0.20 × 2, 0.09 × 3.", "The band gap is indirect, from W to Γ. Both edges of the gap belong to the majority spin. The least direct gap within one spin lies at Γ."]}, "run_times": {"relaxation_and_ground_state": ["The learned potential PET-MAD, first guess at the structure, which DFT may not use (10 atoms): 10 s on 4 vCPUs (Intel Xeon).", "r²SCAN+U single point, 6 runs: from 23 s (10 atoms, 4×4×4 k-mesh, light settings) to 59 s (10 atoms, 6×6×6 k-mesh, spin-polarised) on 4 vCPUs, summing to 3.3 min.", "r²SCAN+U single point (20 atoms, 108 k-points, spin-polarised): 48 s on 16 vCPUs (Intel Xeon).", "r²SCAN+U relaxation (10 atoms, 4×4×4 k-mesh, spin-polarised, 6 steps): 94 s on 4 vCPUs (Intel Xeon).", "r²SCAN+U single point with band energies, 3 runs (10 atoms, spin-polarised): from 25 s (6×6×6 k-mesh, bands at 22 k-points) to 48 s (3×3×3 k-mesh, bands at 11 k-points) on 4 vCPUs, summing to 2.0 min.", "r²SCAN+U+SOC single point with band energies (10 atoms, 3×3×3 k-mesh, bands at 11 k-points): 3.1 min on 4 vCPUs (Intel Xeon).", "Together these used 53 vCPU-minutes."]}}